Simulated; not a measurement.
{"formula": "Ca11InP9", "space_group": "Iba2", "property": "spin–orbit splittings at the band edges", "method": {"name": "r²SCAN with spin–orbit coupling", "program": "dft", "known_error": "In our tests on 11 semiconductors with no atom heavier than tellurium, r²SCAN's split-off energies were typically 5% under the measured ones (in Carrier and Wei, arXiv:cond-mat/0403409), while its gaps are usually too narrow, and its spin splittings have had only one test against measurement (Sakano et al., arXiv:1205.3005)."}, "notes": ["The bands, and so the gap, were made self-consistent with spin–orbit coupling, with no atom moved.", "Coordinates of k are in the reciprocal axes of the conventional cell.", "The remaining notes are on the crystal's structure and ground state.", "The gap in r²SCAN is typically 20 to 30% too narrow, by our tests."], "structure": {"cell": {"a": 10.895, "b": 11.769, "c": 15.229}, "sites": [["Ca", "4a", 0, 0, 0], ["Ca", "8c", 0.0806, 0.2786, 0.0202], ["Ca", "8c", 0.0923, 0.2761, 0.335], ["Ca", "8c", 0.1576, 0.1881, 0.6758], ["Ca", "8c", 0.1817, 0.4483, 0.5479], ["Ca", "8c", 0.1845, 0.4487, 0.8065], ["In", "4a", 0, 0, 0.279], ["P", "4b", 0, 0.5, 0.4261], ["P", "8c", 0.0295, 0.4082, 0.1795], ["P", "8c", 0.135, 0.1224, 0.1736], ["P", "8c", 0.1451, 0.139, 0.8632], ["P", "8c", 0.1697, 0.1772, 0.4962]], "relaxed_in": "r²SCAN", "starting_structure": "a guess, made by putting other elements into another crystal's structure, and relaxing or resizing it with learned potentials"}, "values": {"r²SCAN_gap_without_the_coupling_eV": 1.7, "r²SCAN_gap_with_the_coupling_eV": 1.7, "valence_top_at": "Γ", "conduction_bottom_at": "near k = (0.13, 0.54, 0)", "valence_spin_splitting_meV": 0, "valence_spin_splitting_coefficient_α_eV_Å": "under 0.05", "conduction_spin_splitting_meV": 4}, "ground_state": {"method": "r²SCAN", "program": "dft", "energy_above_hull_meV_per_atom": 0, "magnetic_order": "none"}, "notes_on_the_results": {"notes": ["Without the coupling, neither edge is a threefold level that lies clear of the other bands, so no split-off energy is given.", "Spins at the valence edge: the band's two branches lie within 1 meV of each other. Near Γ they have no splitting that is linear in k, or one with a coefficient under 0.05 eV Å. The fit gives about 0.026, which is too small to be resolved here.", "Spins at the conduction edge: the band's two branches lie 3.8 meV apart. The edge is a valley away from the k-points at which time reversal makes them meet, so it has no linear coefficient."]}, "run_times": {"this_property": ["r²SCAN+SOC single point with band energies (42 atoms, 16 k-points, with a search for the band edges over many further k-points): 7.6 min on 16 vCPUs (Intel Xeon)."]}}